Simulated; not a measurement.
{"formula": "Bi3Te4", "space_group": "R-3m", "property": "optical response and colour of a metal", "method": {"name": "r²SCAN+rVV10", "program": "dft", "known_error": "In our tests on 21 metals, its reflectance near 633 nm missed the measured one by 4 percentage points in the median, but by 19 to 28 in copper, TiN and AuAl₂, and in an earlier test by 38 in VN."}, "notes": ["The spectrum is that of independent particles, without local fields or spin–orbit coupling. The free electrons' damping isn't calculated, but taken as 0.1 eV. The transitions between bands are smeared by 0.1 eV, and their lifetimes, which would smooth peaks and dips, are left out.", "A reflectance is a flat surface's at normal incidence, and the colour is that of its mirror reflection in daylight. They and ε are means over polarisations. The film is free-standing and has that mean ε, and the sunlight is AM1.5G. The sphere is far smaller than the wavelength, and a value for a range is a mean over photon energy.", "Local fields would change ε most for light polarised perpendicular to its layers.", "The lowest plasmon is taken as the first energy at which ε₁ rises through zero with an ε₂ under 2, or under 5 if that zero is sharp. The strongest peak of energy loss can lie far higher."], "structure": {"cell": {"a": 4.591, "c": 39.666}, "sites": [["Bi", "3a", 0, 0, 0], ["Bi", "6c", 0, 0, 0.4276], ["Te", "6c", 0, 0, 0.1332], ["Te", "6c", 0, 0, 0.2895]], "relaxed_in": "r²SCAN+rVV10", "starting_structure": "a calculated one from the Alexandria database"}, "values": {"unscreened_plasma_energy_of_free_electrons_eV": 3.68, "least_unscreened_plasma_energy_over_polarisations_eV": 2.57, "polarisation_of_plasmon_and_onset": "across c", "lowest_plasmon_eV": 6.12, "interband_onset_eV": null, "reflectance_percent": {"450 nm": 77, "550 nm": 74, "633 nm": 68, "650 nm": 67}, "permittivity_at_633_nm": {"ε1": 6.6, "ε2": 57}, "interband_ε2": {"0.5 eV": 75, "0.75 eV": 31, "1 eV": 14, "1.25 eV": 9.4, "1.5 eV": 27, "2 eV": 58, "3 eV": 12, "5 eV": 2.2}, "colour_CIELAB": {"L*": 89, "a*": -2, "b*": -2, "C*": 3}, "sunlight_absorbed_by_an_opaque_piece_percent": 35, "daylight_through_a_10_nm_film_percent": 7, "width_of_hyperbolic_range_eV": 0.0, "absorption_of_a_small_sphere_in_water_um2_per_um3": {"400 to 700 nm": 6.9, "700 to 1350 nm": 3.2}, "mean_interband_ε2_from_800_to_2500_nm": 25}, "ground_state": {"method": "r²SCAN+rVV10", "program": "dft", "energy_above_hull_meV_per_atom": 68, "magnetic_order": "none"}, "notes_on_the_results": {"notes": ["The free electrons' plasma energy is 3.68 eV (4.1 across c and 2.6 along c). The plasmon is given for light polarised across c, where the crystal conducts best. That polarisation's ε₁ first rises through zero at 1.12 eV, but with an ε₂ of 12 that is too damped to count as a plasmon. The lowest zero that is sharp, or has little loss, is the plasmon at 6.12 eV. By axis, the lowest plasmons are: 6.12 eV (a zero at 1.12 eV is too damped) across c and 5.78 eV (a zero at 0.36 eV is too damped) along c.", "Up to 8 eV, the mean ε₂ of the transitions between bands has local peaks of 58 at 2.0 eV and 5.8 at 7.4 eV. For light polarised across c, the ε₂ of the transitions between bands is already over 1 at 0.3 eV, the lowest energy that is looked at, so no onset is given. A clear window, in which it stays under 1 just above the plasmon, is looked for only where the plasmon lies under 5 eV.", "At 633 nm, by axis, ε is −3.6 + 56i across c and 27 + 58i along c. Depending on the polarisation, it reflects 69% across c and 66% along c, a contrast of 4 points by the unrounded values.", "Between 0.5 and 5 eV, a small sphere of it in water absorbs with its most prominent peak at 4.62 eV, where its cross-section for each volume is 203 μm² per μm³ and ε is −3.0 + 1.9i for the polarisation that absorbs most. The sphere's plasmon needs ε₁ near −3.5 and a small ε₂.", "From 0.37 eV to 1.11 eV, ε₁ is negative for one polarisation and positive for another, and that is the widest of several such stretches. But to count as hyperbolic it has to be larger in size than ε₂ in both, and no such range is 0.05 eV wide. Within that stretch it comes nearest at 0.95 eV, where ε is −16 + 20i across c and 11 + 14i along c."]}, "run_times": {"this_property": ["r²SCAN+rVV10 single point with independent-particle optics (7 atoms, 338 k-points, 65 empty bands): 41 min on 4 vCPUs (AMD EPYC)."]}}